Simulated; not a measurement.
{"material": "amorphous SiO₂/largely crystalline HfO₂ with an oxide layer of Ag, at 10.9×10¹⁴ cations/cm²", "family": "thinner and thicker dipole layers between amorphous silica and largely crystalline hafnia", "design": {"dopant": "Ag", "codopant": null, "share": 50, "cations": 12}, "added_cations_1e14_per_cm2": {"Ag": 10.88}, "method": "Learned potentials made this structure. NEP89 quenched the two films, and PET-MAD relaxed them, and then, with every mass set to 25 u, melted the middle of the stack at 5000 K, held it at 3200 K for 4.5 ps, cooled it to 1400 K in 9 ps and then to 100 K, and relaxed it. r²SCAN at 500 eV (PAW, Γ point, dipole correction) then relaxed it for up to 12 steps, towards 0.12 eV/Å. Atoms tagged 0 stayed where the potentials put them, and those tagged 2 moved as one body. The undoped stacks' and crystalline oxides' values were calculated beforehand in the DFT code, with the same PAW files. A threshold shift is the vacuum step of a blank, which is the same stack with a layer of HfO₂, less this stack's. The blank's layer has as many cations as this one. What HSE06 adds to the blank is taken from a blank with eight. No cell was tested for whether bonds still join the silica to the hafnia.", "check_against_measurements": "At this dose the method failed its check. With La, Al and Y, mean shifts from the blank were 0.37 V off, where predicting no shift gives 0.29, though the three came out in the measured order. From the stack with no layer, which wasn't the check's zero, they were 0.20 V off. The measured values were interpolated or scaled from other doses, and the other elements and quantities are unchecked at this one. No measured shift was compared for Ag.", "limits": "There is no silicon channel, gate metal or fixed charge, and the layer was put at the interface by hand. The potentials have no explicit long-range electrostatics. PET-MAD's energies favour large dipoles more than r²SCAN's do, so it probably exaggerates differences between layers. The slab's free faces can set its gap. The melt's height is fixed by an assumed volume for each oxide, which the added thickness mostly repeats.", "note": "This is one small glass. Its step scatters from glass to glass by 0.6 to 1.2 V, depending on the layer, so only the mean of many is a prediction. A state's shares are as the DFT code divides it among the atoms, and another division would give other shares.", "zero_of_the_shifts": "The blank only adds HfO₂ to HfO₂, which should shift nothing, yet its vacuum step lies 0.41 ± 0.05 V from that of the stack with no layer, for an unknown cause. So the zero of these shifts is unsure by about that much, and those from the blank were mostly more negative than the measured ones.", "threshold_shift_of_all_cells_V": {"mean": -1.134, "standard_error": 0.082, "cells": 111, "mean_from_the_stack_with_no_layer": -0.73}, "r2SCAN": {"vacuum_step_hafnia_less_silica_eV": 0.8, "slab_gap_eV": 1.425, "highest_filled_state_shares": {"Si": 0.0, "O": 0.5, "Hf": 0.01, "Ag": 0.49}, "lowest_empty_state_shares": {"Si": 0.01, "O": 0.38, "Hf": 0.04, "Ag": 0.57}, "threshold_shift_V": -2.554, "largest_force_left_eV_per_angstrom": 0.097, "dopants": {"Ag": {"effective_coordination_number": 2.5, "oxygen_bond_angstrom": 2.217, "share_of_its_oxygens_on_Si": 0.11, "share_of_its_oxygens_on_Hf": 0.83}}, "Si_O_Si_bridges": 47, "oxygens_on_one_Si": 2, "O_O_bonds": 0}, "structure_from_the_learned_potentials": {"cell_angstrom": [10.5, 10.5, 30.0], "elements": "Si O O O O O O O O O Si O Si O O Si Si Si O O O O Si O O O O O Si O O Si O O O Si Si O O O O O O O O Si O Si O O Si Si Si O Si Si Si Si O O Si O O Si O O O Si O O Si O O O Hf Hf Hf O O Hf Hf O O O O Hf O O O Hf O O Hf O O O Hf O O Hf Hf Hf O Hf O O O O Hf O Hf O O O Hf Hf O O O O Hf O Hf O Hf O O O O Hf O O O O O O O Hf O O O O Hf Hf Ag Ag Ag Ag Ag O O Ag O Ag O Ag O Ag Ag Ag Ag O", "tags": "101111111000101100001001001001001111110001001000101111111000110011000111211211111111222211121212121221211221222221112122212122121222112111211222111111111111111111", "positions_angstrom": [[6.862, 4.269, 11.804], [1.604, 3.578, 8.87], [8.972, 1.533, 10.013], [1.467, 2.44, 11.203], [6.044, 4.566, 10.415], [8.033, 9.598, 9.943], [7.366, 0.551, 11.975], [5.86, 3.799, 12.972], [5.458, 9.583, 10.865], [5.848, 6.997, 9.233], [1.526, 3.075, 7.337], [8.261, 9.441, 5.606], [8.57, 1.619, 11.586], [1.726, 1.472, 7.272], [9.785, 6.966, 12.07], [0.552, 6.523, 11.163], [8.939, 3.014, 6.252], [4.393, 4.19, 7.279], [9.164, 0.213, 7.729], [5.529, 4.785, 6.22], [3.641, 0.977, 10.599], [5.599, 0.946, 6.434], [9.341, 0.075, 6.111], [0.092, 9.301, 13.409], [7.541, 5.536, 7.79], [2.897, 3.779, 6.673], [3.642, 2.442, 12.787], [0.413, 10.182, 5.849], [8.28, 0.438, 9.049], [1.848, 6.614, 12.167], [4.138, 5.215, 8.512], [7.196, 8.347, 6.238], [0.36, 4.951, 10.749], [7.443, 8.305, 12.063], [0.518, 9.893, 10.712], [0.459, 10.386, 12.302], [1.412, 8.982, 9.678], [7.486, 5.687, 12.322], [1.435, 9.415, 8.089], [3.192, 10.084, 6.201], [8.231, 4.339, 5.548], [9.861, 1.13, 12.432], [5.116, 2.912, 7.975], [6.744, 0.899, 8.764], [8.326, 6.729, 10.025], [7.1, 5.345, 6.23], [7.702, 2.66, 7.276], [7.386, 6.855, 8.734], [2.952, 8.985, 10.199], [7.171, 6.848, 5.55], [1.506, 3.844, 10.419], [5.024, 5.727, 9.8], [2.717, 1.574, 11.802], [8.03, 3.139, 11.787], [4.163, 10.046, 10.008], [8.232, 6.946, 11.626], [7.022, 9.643, 11.213], [1.708, 10.411, 6.833], [7.702, 8.119, 7.767], [9.097, 1.572, 5.46], [4.358, 3.634, 13.581], [4.535, 3.44, 15.152], [4.488, 10.1, 8.43], [6.295, 1.896, 7.572], [0.833, 7.458, 9.865], [1.984, 0.395, 12.622], [5.653, 8.899, 6.256], [4.717, 10.113, 6.821], [10.487, 3.394, 6.763], [2.893, 4.49, 10.937], [3.175, 5.722, 11.943], [4.336, 6.45, 11.102], [4.72, 6.01, 24.54], [1.462, 6.045, 20.879], [5.447, 5.88, 18.93], [6.159, 9.513, 23.013], [10.414, 9.426, 19.048], [6.699, 7.619, 18.512], [7.089, 8.3, 15.466], [7.576, 0.751, 20.428], [2.436, 7.922, 20.476], [4.099, 4.51, 19.556], [6.352, 2.353, 20.932], [9.262, 4.553, 18.412], [2.278, 6.012, 24.488], [0.909, 2.512, 23.008], [9.971, 9.512, 24.54], [5.044, 0.763, 22.722], [6.359, 6.274, 20.733], [5.038, 2.637, 19.466], [9.264, 7.375, 19.107], [10.293, 7.762, 22.725], [2.991, 7.24, 17.27], [5.045, 7.761, 22.726], [3.805, 7.148, 19.18], [10.294, 4.263, 22.724], [8.183, 7.899, 17.132], [2.278, 2.512, 24.481], [3.585, 2.446, 20.829], [8.825, 4.26, 24.117], [6.162, 2.512, 23.018], [8.117, 3.012, 18.274], [9.971, 6.011, 24.539], [7.613, 7.886, 20.413], [3.524, 9.606, 20.35], [5.044, 4.261, 22.725], [2.32, 0.76, 22.526], [8.864, 9.622, 20.298], [0.91, 6.013, 23.014], [2.279, 9.516, 24.486], [3.572, 4.259, 24.114], [7.53, 2.514, 24.496], [7.572, 4.257, 22.533], [4.685, 6.192, 16.975], [2.247, 4.144, 20.434], [0.047, 5.998, 18.109], [7.572, 0.767, 22.533], [1.105, 2.517, 20.852], [7.571, 7.762, 22.532], [4.72, 9.511, 24.537], [3.572, 0.76, 24.111], [8.988, 1.827, 19.564], [6.159, 6.01, 23.015], [6.367, 4.059, 18.475], [3.574, 7.76, 24.115], [7.529, 9.515, 24.486], [6.415, 9.47, 20.816], [2.322, 4.263, 22.527], [1.03, 9.41, 20.863], [8.824, 7.761, 24.116], [9.973, 2.51, 24.537], [10.293, 0.761, 22.722], [6.565, 1.293, 18.66], [1.467, 4.615, 18.615], [4.72, 2.509, 24.54], [3.763, 1.287, 18.625], [1.106, 0.459, 18.754], [2.431, 0.812, 20.316], [7.53, 6.013, 24.488], [9.406, 6.551, 16.508], [8.294, 2.318, 16.402], [2.322, 7.761, 22.531], [0.909, 9.512, 23.012], [8.825, 0.761, 24.116], [5.878, 5.989, 15.136], [5.17, 8.949, 15.843], [0.862, 2.528, 18.055], [1.657, 4.169, 15.768], [3.571, 2.241, 16.739], [1.505, 6.229, 16.413], [1.333, 7.85, 18.612], [5.032, 9.739, 18.6], [3.158, 8.932, 16.311], [6.486, 2.906, 15.616], [3.638, 5.106, 13.366], [10.188, 2.107, 15.571], [9.229, 9.537, 17.378], [7.201, 0.243, 16.684], [8.687, 9.154, 14.333], [0.663, 7.646, 14.818], [2.149, 0.182, 15.61], [1.653, 2.176, 15.046]]}, "structure_after_r2SCAN": {"cell_angstrom": [10.5, 10.5, 30.0], "elements": "Si O O O O O O O O O Si O Si O O Si Si Si O O O O Si O O O O O Si O O Si O O O Si Si O O O O O O O O Si O Si O O Si Si Si O Si Si Si Si O O Si O O Si O O O Si O O Si O O O Hf Hf Hf O O Hf Hf O O O O Hf O O O Hf O O Hf O O O Hf O O Hf Hf Hf O Hf O O O O Hf O Hf O O O Hf Hf O O O O Hf O Hf O Hf O O O O Hf O O O O O O O Hf O O O O Hf Hf Ag Ag Ag Ag Ag O O Ag O Ag O Ag O Ag Ag Ag Ag O", "tags": "101111111000101100001001001001001111110001001000101111111000110011000111211211111111222211121212121221211221222221112122212122121222112111211222111111111111111111", "positions_angstrom": [[6.86, 4.266, 11.792], [1.604, 3.578, 8.87], [8.969, 1.538, 9.999], [1.473, 2.451, 11.194], [6.061, 4.561, 10.384], [8.032, 9.595, 9.93], [7.379, 0.545, 11.96], [5.84, 3.806, 12.931], [5.46, 9.586, 10.861], [5.848, 6.997, 9.233], [1.526, 3.075, 7.337], [8.261, 9.441, 5.606], [8.577, 1.622, 11.579], [1.726, 1.472, 7.272], [9.787, 6.968, 12.056], [0.558, 6.53, 11.161], [8.939, 3.014, 6.252], [4.393, 4.19, 7.279], [9.164, 0.213, 7.729], [5.529, 4.785, 6.22], [3.643, 0.991, 10.583], [5.599, 0.946, 6.434], [9.341, 0.075, 6.111], [0.089, 9.291, 13.356], [7.541, 5.536, 7.79], [2.897, 3.779, 6.673], [3.648, 2.449, 12.776], [0.413, 10.182, 5.849], [8.28, 0.438, 9.049], [1.86, 6.626, 12.145], [4.138, 5.215, 8.512], [7.196, 8.347, 6.238], [0.361, 4.961, 10.736], [7.438, 8.294, 12.04], [0.518, 9.918, 10.686], [0.467, 10.398, 12.287], [1.412, 8.988, 9.682], [7.499, 5.678, 12.296], [1.435, 9.415, 8.089], [3.192, 10.084, 6.201], [8.231, 4.339, 5.548], [9.877, 1.146, 12.405], [5.116, 2.912, 7.975], [6.744, 0.899, 8.764], [8.336, 6.732, 10.01], [7.1, 5.345, 6.23], [7.702, 2.66, 7.276], [7.386, 6.855, 8.734], [2.954, 8.99, 10.198], [7.171, 6.848, 5.55], [1.506, 3.854, 10.42], [5.029, 5.721, 9.805], [2.721, 1.585, 11.799], [8.027, 3.135, 11.768], [4.162, 10.054, 10.014], [8.239, 6.941, 11.616], [7.026, 9.638, 11.208], [1.708, 10.411, 6.833], [7.702, 8.119, 7.767], [9.097, 1.572, 5.46], [4.362, 3.638, 13.588], [4.544, 3.429, 15.148], [4.488, 10.1, 8.43], [6.295, 1.896, 7.572], [0.833, 7.467, 9.86], [1.992, 0.39, 12.59], [5.653, 8.899, 6.256], [4.717, 10.113, 6.821], [10.487, 3.394, 6.763], [2.893, 4.506, 10.916], [3.179, 5.72, 11.947], [4.351, 6.439, 11.108], [4.818, 6.08, 24.549], [1.529, 6.116, 20.88], [5.516, 5.943, 18.962], [6.256, 9.583, 23.022], [10.51, 9.492, 19.043], [6.767, 7.691, 18.526], [7.161, 8.318, 15.5], [7.685, 0.822, 20.445], [2.506, 7.981, 20.487], [4.178, 4.583, 19.599], [6.454, 2.427, 20.929], [9.311, 4.617, 18.352], [2.376, 6.082, 24.498], [1.006, 2.582, 23.017], [10.068, 9.582, 24.549], [5.142, 0.833, 22.731], [6.443, 6.343, 20.745], [5.123, 2.704, 19.485], [9.335, 7.428, 19.1], [10.391, 7.832, 22.734], [3.054, 7.27, 17.275], [5.143, 7.831, 22.736], [3.88, 7.214, 19.187], [10.392, 4.333, 22.733], [8.276, 7.957, 17.17], [2.376, 2.583, 24.49], [3.673, 2.501, 20.835], [8.922, 4.331, 24.126], [6.259, 2.582, 23.027], [8.172, 3.069, 18.278], [10.068, 6.082, 24.549], [7.695, 7.958, 20.435], [3.599, 9.658, 20.394], [5.142, 4.331, 22.735], [2.418, 0.83, 22.535], [8.944, 9.685, 20.274], [1.007, 6.083, 23.023], [2.376, 9.586, 24.496], [3.67, 4.33, 24.123], [7.627, 2.585, 24.505], [7.67, 4.328, 22.542], [4.752, 6.228, 16.994], [2.334, 4.21, 20.456], [0.132, 6.042, 18.125], [7.67, 0.838, 22.542], [1.197, 2.576, 20.846], [7.669, 7.832, 22.541], [4.817, 9.581, 24.546], [3.67, 0.83, 24.121], [9.087, 1.892, 19.542], [6.256, 6.081, 23.025], [6.424, 4.133, 18.46], [3.671, 7.83, 24.124], [7.627, 9.586, 24.496], [6.512, 9.548, 20.816], [2.42, 4.334, 22.536], [1.096, 9.466, 20.856], [8.921, 7.832, 24.125], [10.07, 2.581, 24.546], [10.391, 0.832, 22.731], [6.66, 1.358, 18.679], [1.535, 4.664, 18.643], [4.817, 2.58, 24.549], [3.878, 1.314, 18.647], [1.211, 0.511, 18.742], [2.526, 0.871, 20.329], [7.627, 6.083, 24.498], [9.523, 6.65, 16.495], [8.324, 2.364, 16.408], [2.419, 7.832, 22.54], [1.007, 9.582, 23.021], [8.922, 0.832, 24.125], [6.069, 5.981, 15.29], [5.223, 8.978, 15.81], [0.889, 2.584, 18.112], [1.677, 4.157, 15.799], [3.569, 2.216, 16.757], [1.592, 6.219, 16.434], [1.412, 7.914, 18.595], [5.12, 9.744, 18.621], [3.185, 8.898, 16.197], [6.479, 2.929, 15.69], [3.621, 5.094, 13.361], [10.225, 2.124, 15.611], [9.297, 9.616, 17.374], [7.216, 0.271, 16.739], [8.734, 9.18, 14.358], [0.676, 7.731, 14.928], [2.147, 0.176, 15.628], [1.672, 2.162, 15.015]]}, "run_times": ["melt and quench of 2 cells with the learned potential PET-MAD, 64 runs (162 atoms): 2,714 to 6,648 s each on 4 vCPUs (AMD EPYC, Intel Xeon).", "r²SCAN relaxation, 126 runs (162 atoms): 126 to 1,139 s each on 16 vCPUs (AMD EPYC, Intel Xeon).", "HSE06 single point, 3 runs (162 atoms): 479 to 527 s each on 16 vCPUs (AMD EPYC)."]}